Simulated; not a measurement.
{"formula": "BaSrCa2Se4", "space_group": "P2/m", "property": "surface energy and band edges", "of": {"face": "(1 0 -1)", "terminations": ["Se, with SrCa at 0.11 Å beneath it as cut", "BaCaSe2, with Se at 2.97 Å beneath it as cut"]}, "method": {"name": "r²SCAN+rVV10 on a slab, with HSE06 for the band edges that are marked so", "program": "dft", "known_error": "In our tests on ten faces, ionisation energies were on average 0.4 eV off in HSE06 and 0.8 in r²SCAN, and up to 1.1 and 1.7 too low (MgO), and seven faces' affinities 0.3 and 0.4 eV off on average, and up to 0.9 and 1.2; the surface energy is untested."}, "notes": ["The cut breaks 5.2 Ca–Se (2.98 to 3.04 Å), 2.6 Ba–Se (3.20 Å) and 2.6 Sr–Se (3.14 Å) bonds per nm², for the two new faces together.", "The slab's two sides differ, so its energy and stress are their means, and any pair of numbers is in the order of the terminations.", "The slab is bare and stoichiometric. A learned potential (PET-OMat) chose its cut and starting positions, from which r²SCAN+rVV10 relaxed it, with its middle held. A reconstruction may have been missed.", "The remaining notes are on the crystal's structure and ground state.", "The gap in r²SCAN+rVV10 is typically 20 to 30% too narrow, by our tests."], "structure": {"cell": {"a": 7.554, "b": 4.358, "c": 7.575, "beta": 109.39}, "sites": [["Ba", "1a", 0, 0, 0], ["Sr", "1e", 0.5, 0.5, 0], ["Ca", "1f", 0, 0.5, 0.5], ["Ca", "1g", 0.5, 0, 0.5], ["Se", "2m", 0.2505, 0, 0.7324], ["Se", "2n", 0.264, 0.5, 0.2727]], "relaxed_in": "r²SCAN+rVV10", "starting_structure": "a calculated one from the Alexandria database", "slab": {"atoms": 32, "thickness_A": 24.7, "surface_cell": {"a": 4.36, "b": 8.74, "gamma": 90.0}}}, "values": {"mean_surface_energy_J_per_m2": 0.5, "ionisation_energy_eV": [4.98, 4.51], "electron_affinity_eV": [2.66, 2.2], "ionisation_energy_hse06_eV": [5.24, 4.77], "electron_affinity_hse06_eV": [2.43, 1.96], "mean_tensile_surface_stress_averaged_over_directions_N_per_m": 0.9, "outer_atoms_move_out_from_slab_middle_A": [{"Se": 0.02}, {"Se": -0.01, "Ba": 0.1, "Ca": -0.18}]}, "ground_state": {"method": "r²SCAN+rVV10", "program": "dft", "energy_above_hull_meV_per_atom": 34, "magnetic_order": "none"}, "run_times": {"this_property": ["The learned potential PET-OMat, first guess at the structure, which DFT may not use (8 atoms): 8 s on 4 vCPUs (Intel Xeon).", "The learned potential PET-OMat, screening and relaxations of candidate slabs, 3 runs (at most 128 atoms): from 38 s (1 face) to 2.3 min (14 faces) on 16 vCPUs (AMD EPYC), summing to 4.0 min.", "r²SCAN+rVV10 relaxation in a fixed cell, 6 runs (cell with vacuum): from 18 s (32 atoms, 4 k-points, 4 steps) to 53 s (64 atoms, 4 k-points, 5 steps) on 16 vCPUs (AMD EPYC), summing to 3.1 min.", "r²SCAN+rVV10 single point, 9 runs (cell with vacuum): from 12 s (40 atoms, 2 k-points) to 44 s (64 atoms, 6 k-points) on 16 vCPUs, summing to 3.4 min.", "r²SCAN+rVV10 single point, 4 runs: from 10 s (8 atoms, 60 k-points) to 21 s (24 atoms, 6 k-points, cell with vacuum) on 4 vCPUs (AMD EPYC), summing to 59 s.", "r²SCAN+rVV10 single point with band energies, 3 runs (cell with vacuum): from 57 s (32 atoms, 15 k-points, bands at 26 k-points) to 2.2 min (64 atoms, 6 k-points, bands at 17 k-points) on 16 vCPUs (AMD EPYC), summing to 4.5 min.", "r²SCAN+rVV10 single point with band energies, 2 runs (8 atoms, bands at 1 k-point): 9 s (48 k-points) and 9 s (45 k-points) on 4 vCPUs (AMD EPYC).", "HSE06 single point with band energies (8 atoms, 48 k-points, bands at 1 k-point): 14 s on 16 vCPUs (AMD EPYC).", "HSE06 single point, 3 runs (cell with vacuum): from 45 s (24 atoms, 6 k-points) to 69 s (32 atoms, 4 k-points) on 16 vCPUs (AMD EPYC), summing to 2.9 min.", "Together these used 4.9 vCPU-hours.", "These runs were for 3 cuts of its faces together."]}}